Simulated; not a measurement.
{"formula": "Ti6CP2", "space_group": "P-62m", "property": "plasma frequency and Fermi velocity", "method": {"name": "r²SCAN", "program": "The DFT code and BoltzTraP2 26.3.1", "known_error": "In our tests on 28 metals, its plasma frequencies missed the measured ones by 13% in the median and were mostly too high, most of all in the magnets Fe and FeSn, at 1.7 and 2.6 times the measured."}, "notes": ["BoltzTraP2 interpolated the bands from 154 irreducible k-points. The sums over the Fermi surface are at 300 K, without spin–orbit coupling. The plasma frequency is Drude's, unscreened. All electrons are taken to have one mean free path λ, which isn't calculated. Correlations that make electrons heavier are left out."], "structure": {"cell": {"a": 6.504, "c": 3.323}, "sites": [["Ti", "3f", 0.4019, 0, 0], ["Ti", "3g", 0.7616, 0, 0.5], ["C", "1a", 0, 0, 0], ["P", "2d", "1/3", "2/3", 0.5]], "relaxed_in": "r²SCAN", "starting_structure": "a calculated one from the Open Quantum Materials Database"}, "values": {"plasma_frequency_eV": 1.88, "rms_fermi_velocity_1e5_m_per_s": 2.16, "resistivity_times_mean_free_path_1e-16_ohm_m2": 33.3, "lowest_plasma_frequency_eV": 1.76, "highest_plasma_frequency_eV": 2.1, "resistivity_times_mean_free_path_along_best_axis_1e-16_ohm_m2": 28.7, "resistivity_times_mean_free_path_along_worst_axis_1e-16_ohm_m2": 36.2}, "ground_state": {"method": "r²SCAN", "program": "dft", "energy_above_hull_meV_per_atom": 75, "magnetic_order": "none"}, "notes_on_the_results": {"notes": ["The plasma frequency is 1.76 eV in the ab plane and 2.10 along c, with a root mean square of 1.88. On their own k-mesh, these sums have 0.39 states per eV and atom at the Fermi level.", "The resistivity times λ is 36.2 × 10⁻¹⁶ Ω m² in the ab plane and 28.7 along c, with a harmonic mean of 33.3."]}, "run_times": {"this_property": ["r²SCAN single point with band energies, 2 runs (9 atoms, 432 k-points): 20 s (bands at 64 k-points) and 23 s (bands at 154 k-points) on 4 vCPUs (Intel Xeon).", "r²SCAN single point with band energies (9 atoms, 432 k-points, bands at 320 k-points): 12 s on 16 vCPUs (Intel Xeon).", "BoltzTraP2, band interpolation and Boltzmann transport, 2 runs (9 atoms, 7 bands): 4 s (154 irreducible k-points) and 5 s (64 irreducible k-points) on 4 vCPUs (Intel Xeon).", "Together these used 6.7 vCPU-minutes."]}}